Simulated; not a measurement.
{"formula": "SrRuO3", "space_group": "Pnma", "property": "vacancy", "of": {"defect": "Sr vacancy", "charge": 0}, "method": {"name": "r²SCAN supercell, relaxed in a fixed cell", "program": "dft", "known_error": "In 25 pure metals the vacancy's energy was 0.3 eV from the measured one on average and up to 1.1 eV off; no alloy or metallic compound was checked, and of magnetic compounds only two oxides, whose O vacancies were 0.3 and 0.9 eV too high."}, "notes": ["The remaining notes are on the crystal's structure and ground state.", "Without a U, r²SCAN can turn an insulating oxide or halide with moments into a metal.", "r²SCAN can give a metal moments that are too large, or that the real one lacks, and can choose the wrong order."], "caution": "The crystal's structure or ground state is in some doubt; see the notes after the results.", "values": {"formation_energy_with_its_atom_put_in_its_element_eV": null, "element_as": null, "change_of_net_moment_muB": null}, "structure": {"cell": {"a": 5.543, "b": 7.848, "c": 5.579}, "sites": [["Sr", "4c", 0.0227, 0.25, 0.4968], ["Ru", "4a", 0, 0, 0], ["O", "4c", 0.4957, 0.25, 0.556], ["O", "8d", 0.2206, 0.5291, 0.7208]], "relaxed_in": "r²SCAN", "starting_structure": "a calculated one from the Materials Project"}, "ground_state": {"method": "r²SCAN", "program": "dft", "energy_above_hull_meV_per_atom": 0, "magnetic_order": "ferromagnetic"}, "notes_on_the_results": {"notes": ["Its energy isn't settled. It moves atoms over 5.0 Å away by up to 0.7 Å, so the whole supercell is changing its structure. In a supercell of 80 atoms that repeats every 11.1 Å, the calculation gave 6.18 eV for the vacancy, against fcc Sr (space group Fm-3m, ferromagnetic in r²SCAN, unlike the real metal; the moments lower it by about 8 meV per atom). The cell's net moment changed by +2.00 μB. A lone vacancy's energy in this crystal may be very different, so nothing here counts as a value. A learned potential (PET-OMat) gave DFT its first guess.", "The remaining notes are on the crystal's structure and ground state.", "The ground state leaves out spin–orbit coupling, which is strong on Ru, and can change or remove the moments, and with them the order and any gap."]}, "run_times": {"this_property": ["The learned potential PET-OMat, relaxations of a supercell with a vacancy (79 atoms, 1 defect position): 64 s on 16 vCPUs (AMD EPYC).", "r²SCAN relaxation in a fixed cell, 3 runs (16 k-points, spin-polarised): from 6.2 min (79 atoms, 4 steps) to 23 min (80 atoms, 6 steps) on 16 vCPUs, summing to 43 min.", "r²SCAN single point, 4 runs (spin-polarised): from 35 s (20 atoms, 576 k-points) to 1.7 h (79 atoms, 144 k-points) on 16 vCPUs, summing to 2.7 h.", "r²SCAN single point (20 atoms, 64 k-points, spin-polarised): 19 s on 4 vCPUs (AMD EPYC).", "Together these used 55 vCPU-hours.", "Its runs, timed or not, include those on the perfect crystal, but not any shared ones behind its element's energy."]}}